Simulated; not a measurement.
{"formula": "MnCoSb", "space_group": "P4/nmm", "property": "magnetic ground state among collinear orders", "method": {"name": "r²SCAN", "program": "dft", "known_error": "On metals of V to Ni other than oxides and halides in our tests, it told rightly whether a magnet has a net moment or is an antiferromagnet in 82 of 96, made strong magnets' net moments 14% too large on average, and gave moments to 13 of 22 that have no magnetic order. Its competing phases and elements may have used any of our builds. Put on one zero, their energies agreed within 0.13 meV per atom in nine of ten, but about one magnetic run in fifty ended in another state."}, "notes": ["The moments are spins alone, and a site's is that within a sphere whose radius is about 0.4 of its atom's shortest bond.", "The values with spin–orbit coupling rest on a further run, with no atom moved and the spins started along c. All the others leave it out.", "The polarisation is averaged over about 0.1 eV.", "Moments that are too large can reverse the polarisation's sign, as they do in iron.", "r²SCAN puts the magnetic metals Cr, Fe and Co too low in energy beside many of their compounds, so one that has been made can seem unstable, most of all where that element is among its competing phases.", "In our tests r²SCAN made most magnetic metals' net moments too large, a few by over half. A weak moment can be several times too large, and even a large one may not be real.", "r²SCAN's large moments on Mn made several metals' volumes over 5% too large in our tests."], "caution": "Some of these results are doubtful; see the notes after them.", "structure": {"origin_choice": 2, "cell": {"a": 4.102, "c": 5.971}, "sites": [["Mn", "2c", 0.25, 0.25, 0.2533], ["Co", "2a", 0.75, 0.25, 0], ["Sb", "2c", 0.25, 0.25, 0.7317]], "relaxed_in": "r²SCAN", "starting_structure": "a calculated one from the Open Quantum Materials Database"}, "values": {"magnetic_order": "ferromagnetic", "kind_of_order_is_decided_in_this_method": true, "net_moment_μB_per_formula_unit": 5.08, "magnetisation_T": 1.18, "site_moments_μB": {"Mn": 3.81, "Co": 1.25, "Sb": -0.04}, "spin_polarisation_at_fermi_level_percent": 36, "with_spin_orbit": {"sizes_of_spin_moments_μB": {"Mn": 3.8, "Co": 1.24}, "net_spin_moment_μB_per_formula_unit": 5.07}, "without_it_on_the_same_k_points": {"sizes_of_spin_moments_μB": {"Mn": 3.8, "Co": 1.24}, "net_spin_moment_μB_per_formula_unit": 5.07}, "list_of_orders": [{"order": "parallel spins", "energy_meV_per_magnetic_atom": 0}, {"order": "spins opposed in none of the Mn–Mn pairs at 4.10 Å, all at 4.13 Å and all at 5.97 Å", "energy_meV_per_magnetic_atom": 9.7}, {"order": "spins opposed in half of the Mn–Mn pairs at 4.10 Å, half at 4.13 Å and all at 5.97 Å", "energy_meV_per_magnetic_atom": 110}, {"order": "spins opposed in half of the Mn–Mn pairs at 4.10 Å, half at 4.13 Å and none at 5.97 Å", "energy_meV_per_magnetic_atom": 118}, {"order": "spins opposed in all of the Mn–Mn pairs at 4.10 Å, half at 4.13 Å and none at 5.97 Å", "energy_meV_per_magnetic_atom": 158}]}, "measured": ["Measured on CoMnSb (Fm-3m superstructure of C1b): saturation moment per atom 1.27 μB (stoichiometric bulk sample).", "Measured on MnCoSb (Fm-3m): saturation moment per atom 1.333 μB (magnetization)."], "ground_state": {"method": "r²SCAN", "program": "dft", "energy_above_hull_meV_per_atom": 17}, "notes_on_the_results": {"notes": ["By their coarse meshes of k-points, the list's energies can be several meV off.", "The crystal lies 17 meV per atom above another structure of this formula, one from the Materials Project in space group Fm-3m.", "This is the lowest state found from 14 collinear starts. The list's distances and energies, per Mn or Co atom, are from rougher runs with fewer k-points, on the structure relaxed from parallel spins. With the two compared states relaxed and with the full k-points, the best other state lies 7.8 meV per Mn or Co atom higher. The list leaves out further states, from +118 up."]}}